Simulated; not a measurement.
{"formula": "KCaAlTe3", "space_group": "Cmcm", "property": "orbital make-up of the electronic states", "method": {"name": "r²SCAN+rVV10, with Löwdin's projections of the states", "program": "our DFT code", "known_error": "In our tests on 61 crystals, our DFT code and VASP agreed within 0.05 eV on a centre and 1 point on a share nine times in ten, but another choice of orbitals often changes a share by 10 to 60% of itself, and typically moves a centre by 0.1 eV, or by 0.3 for an early metal's d and 0.7 for a metal's p."}, "notes": ["Our DFT code projects the states on free atoms' orbitals, made orthogonal by Löwdin's method, and our own script averages over energy, so counts and shares are approximate.", "A shell's centre is the mean energy of the middle 80% of its filled states, over all its element's atoms, and its marks are the means around their 10% and 90% points. Its count includes its share of the bonds, so a formally empty shell has one too.", "Energies are from the valence-band top, and states are counted down to −17 eV. A shell may have gaps between its marks, so its centre is a mean and needn't be a level. Weight in a distant band can pull a mark far out, and the centre too.", "The shares of the highest filled and the lowest empty state are means over any states that are degenerate with them. Those within 0.3 eV can differ, since a flatter band nearby can outweigh that state.", "The empty d shell of Ca is projected on for the shares, and not for the counts.", "The d shell of Ca is wide enough to take in part of the neighbours' states, so its weight in the filled states can be too high.", "These states are calculated without spin–orbit coupling, which would split Te 5p.", "The remaining notes are on the crystal's structure and ground state.", "The gap in r²SCAN+rVV10 is typically 20 to 30% too narrow, by our tests.", "With spin–orbit coupling a gap in r²SCAN+rVV10 is usually too narrow, so it needn't be nearer the real one than the gap without."], "caution": "Some of these results are doubtful; see the notes after them.", "structure": {"cell": {"a": 4.368, "b": 15.488, "c": 12.083}, "sites": [["K", "4c", 0, 0.2534, 0.25], ["Ca", "4a", 0, 0, 0], ["Al", "4c", 0, 0.5443, 0.25], ["Te", "4c", 0, 0.9359, 0.25], ["Te", "8f", 0, 0.3645, 0.5718]], "relaxed_in": "r²SCAN+rVV10", "starting_structure": "a calculated one from the Alexandria database"}, "values": {"filled_shells": {"K 3p": {"electrons_per_atom": 6.0, "centre_eV": -13.91, "lower_mark_eV": -14.0, "upper_mark_eV": -13.9}, "Al 3p": {"electrons_per_atom": 1.9, "centre_eV": null, "lower_mark_eV": null, "upper_mark_eV": -1.9}, "Te 5s": {"electrons_per_atom": 1.8, "centre_eV": -10.41, "lower_mark_eV": -11.3, "upper_mark_eV": -7.6}, "Te 5p": {"electrons_per_atom": 4.9, "centre_eV": -1.76, "lower_mark_eV": -3.7, "upper_mark_eV": -0.6}}, "shares_within_0.3_eV_of_the_valence_band_top_percent": {"Te 5p": 94, "Ca 3d": 2, "Al 3p": 1, "the rest": 3}, "shares_within_0.3_eV_of_the_conduction_band_bottom_percent": {"Al 3p": 25, "Te 5p": 17, "Te 5s": 8, "Ca 3d": 6, "the rest": 44}, "shares_of_the_highest_filled_state_percent": {"Te 5p": 97, "the rest": 3}, "shares_of_the_lowest_empty_state_percent": {"Al 3p": 22, "Te 5p": 13, "Te 5s": 11, "Ca 3d": 7, "the rest": 47}}, "ground_state": {"method": "r²SCAN+rVV10", "program": "our DFT code", "energy_above_hull_meV_per_atom": 35, "magnetic_order": "none"}, "notes_on_the_results": {"notes": ["Part of Al 3p lies far down, among the s bands, which pull its lower mark down to −10.6 eV, and can pull its centre too, which comes out at −4.63 eV, so neither is given as a value.", "The highest energy at which K 3p holds most of the states is −13.81 eV, and the next band begins 2.20 eV above that.", "The rest of the states lies in shells that aren't named, such as most elements' outer s, or in no orbital, as between the atoms. At the conduction-band bottom it is so large that the named shells are a poor description. Most metals' empty p shells aren't projected on, so their neighbours' counts and shares take in part of that weight."]}, "run_times": {"this_property": ["Our DFT code, r²SCAN+rVV10 single point with density of states, 2 runs (12 atoms, 108 k-points, 845-point k-mesh for the density of states): 46 to 58 s each on 16 vCPUs (Intel Xeon).", "Of these, the runs added for the analysis of the shells (methods run: r²SCAN+rVV10) used 15 vCPU-minutes.", "Of these, the runs added for the analysis of the band edges (methods run: r²SCAN+rVV10) used 12 vCPU-minutes.", "A calculation may also rest on runs that weren't added for it."]}}